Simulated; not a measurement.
{"formula": "La2Cu3InAl4", "space_group": "P-4m2", "property": "relaxed structure and formation energy", "method": {"name": "r²SCAN", "program": "dft", "known_error": "On alloys and other crystals with few anions or none in our tests, it missed measured formation enthalpies by 0.05 eV per atom and volumes by 1.5% on average. Its competing phases and elements may have used any of our builds. Put on one zero, their energies agreed within 0.13 meV per atom in nine of ten, but about one magnetic run in fifty ended in another state."}, "notes": ["A learned potential took the relaxation's first steps, and DFT finished it. No distortion of lower symmetry was looked for, except any that an order of spins or orbitals brings, so the crystal may be unstable against one.", "The hull is built from a list of measured and predicted phases of these elements, in the same method. Most of those were relaxed by a learned potential and then loosely by DFT, which in a few left the potential's cell as it was.", "In our tests the cohesive energies of 22 transition metals missed by 0.4 eV per atom on average, and a compound carries its elements' errors in proportion.", "The states at the Fermi level are averaged over about 0.1 eV.", "A label such as Cu1 counts that element's sites, in the structure's order.", "Our list of phases has no other structure of this formula, so none was compared."], "values": {"formation_energy_eV_per_atom": -0.444, "energy_above_hull_meV_per_atom": 65, "cohesive_energy_eV_per_atom": 4.08, "band_gap_eV": 0.0, "states_at_fermi_level_per_eV_per_atom": 0.4, "unenhanced_sommerfeld_coefficient_mJ_per_K2_per_mol_of_atoms": 0.94, "density_g_per_cm3": 5.8, "volume_Å3_per_atom": 19.78, "magnetic_order": "none", "dimensions_of_bonding": 3, "is_polar": false, "nearest_neighbours_Å": {"Cu–Al": 2.43, "In–Al": 2.69, "La–Al": 3.27}, "neighbours": {"La": "8 Al (4 at 3.27 and 4 at 3.34 Å), 6 Cu (4 at 3.31 and 2 at 3.50 Å) and 2 In at 3.50 Å", "Cu1": "4 Al at 2.69 Å, 4 In at 3.05 Å and 4 La at 3.50 Å [distorted cuboctahedron]", "Cu2": "5 Al (1 at 2.43 and 4 at 2.51 Å) and 4 La at 3.31 Å", "In": "4 Al at 2.69 Å, 4 Cu at 3.05 Å and 4 La at 3.50 Å [distorted cuboctahedron]", "Al1 and Al2": "4 Cu at 2.51 Å, 4 Al at 3.05 Å and 4 La at 3.34 Å", "Al3": "3 Cu (1 at 2.43 and 2 at 2.69 Å), 2 In at 2.69 Å and 4 La at 3.27 Å"}, "shortest_distances_of_other_pairs_Å": {"Cu–Cu": 3.98}, "lowest_mixture_of_other_formulas": [{"formula": "LaCu2Al3", "space_group": "P6/mmm", "share_of_atoms": 0.6, "formation_energy_eV_per_atom": -0.484, "structure_is_by_analogy": true}, {"formula": "La2Cu5Al5", "space_group": "Pmmm", "share_of_atoms": 0.24, "formation_energy_eV_per_atom": -0.451, "structure_is_from": "Alexandria"}, {"formula": "La3In5", "space_group": "Cmcm", "share_of_atoms": 0.16, "formation_energy_eV_per_atom": -0.686, "structure_is_by_analogy": true}], "energy_above_that_mixture_meV_per_atom": 65}, "structure": {"cell": {"a": 4.318, "c": 10.612}, "sites": [["La", "2g", 0, 0.5, 0.2598], ["Cu", "1a", 0, 0, 0], ["Cu", "2g", 0, 0.5, 0.6206], ["In", "1b", 0.5, 0.5, 0], ["Al", "1c", 0.5, 0.5, 0.5], ["Al", "1d", 0, 0, 0.5], ["Al", "2g", 0, 0.5, 0.8494]], "relaxed_in": "r²SCAN", "before_relaxation": {"source": "a calculated one from the Alexandria database", "space_group": "P-4m2", "cell": {"a": 4.348, "c": 10.603}, "sites": [["La", "2g", 0, 0.5, 0.2598], ["Cu", "1a", 0, 0, 0], ["Cu", "2g", 0, 0.5, 0.6199], ["In", "1b", 0.5, 0.5, 0], ["Al", "1c", 0.5, 0.5, 0.5], ["Al", "1d", 0, 0, 0.5], ["Al", "2g", 0, 0.5, 0.8493]]}}, "notes_on_the_results": {"notes": ["The formation energy is relative to double hcp La, fcc Cu, tetragonal In and fcc Al.", "No lower state came from starting with parallel or opposed spins."]}, "run_times": {"relaxation_and_ground_state": ["The learned potential PET-MAD, first guess at the structure, which DFT may not use (10 atoms): 16 s on 4 vCPUs (AMD EPYC).", "r²SCAN single point, 8 runs (10 atoms): from 9 s (192 k-points, light settings) to 31 s (192 k-points, spin-polarised, light settings) on 4 vCPUs (AMD EPYC), summing to 2.7 min.", "r²SCAN single point, 4 runs (20 atoms, spin-polarised, light settings): from 17 s (98 k-points) to 27 s (96 k-points) on 16 vCPUs (AMD EPYC), summing to 88 s.", "r²SCAN relaxation (10 atoms, 196 k-points, 5 steps): 24 s on 4 vCPUs (AMD EPYC).", "r²SCAN single point with band energies (10 atoms, 256 k-points, bands at 115 k-points): 11 s on 16 vCPUs (AMD EPYC).", "Together these used 40 vCPU-minutes."]}}